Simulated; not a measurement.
{"formula": "Ca5GaAl4Si5", "space_group": "P-6m2", "property": "relaxed structure and formation energy", "method": {"name": "r²SCAN", "program": "dft", "known_error": "On alloys and other crystals with few anions or none in our tests, it missed measured formation enthalpies by 0.05 eV per atom and volumes by 1.5% on average. Its competing phases and elements may have used any of our builds. Put on one zero, their energies agreed within 0.13 meV per atom in nine of ten, but about one magnetic run in fifty ended in another state."}, "notes": ["A learned potential took the relaxation's first steps, and DFT finished it. No distortion of lower symmetry was looked for, except any that an order of spins or orbitals brings, so the crystal may be unstable against one.", "The hull is built from a list of measured and predicted phases of these elements, in the same method. Most of those were relaxed by a learned potential and then loosely by DFT, which in a few left the potential's cell as it was.", "The states at the Fermi level are averaged over about 0.1 eV.", "A label such as Ca1 counts that element's sites, in the structure's order.", "Our list of phases has no other structure of this formula, so none was compared."], "values": {"formation_energy_eV_per_atom": -0.458, "energy_above_hull_meV_per_atom": 10, "cohesive_energy_eV_per_atom": 3.86, "band_gap_eV": 0.0, "states_at_fermi_level_per_eV_per_atom": 0.38, "unenhanced_sommerfeld_coefficient_mJ_per_K2_per_mol_of_atoms": 0.91, "density_g_per_cm3": 2.6, "volume_Å3_per_atom": 22.09, "magnetic_order": "none", "dimensions_of_bonding": 3, "is_polar": false, "nearest_neighbours_Å": {"Ga–Si": 2.41, "Al–Si": 2.42, "Ca–Al": 3.13, "Ca–Si": 3.16}, "neighbours": {"Ca1": "6 Al at 3.13 Å and 6 Si at 3.36 Å", "Ca2": "6 Si (3 at 3.16 and 3 at 3.21 Å) and 6 Al (3 at 3.34 and 3 at 3.39 Å)", "Ca3": "3 Al at 3.21 Å, 3 Ga at 3.24 Å and 6 Si (3 at 3.24 and 3 at 3.34 Å)", "Ga": "3 Si at 2.41 Å and 6 Ca at 3.24 Å", "Al1 and Al2": "3 Si at 2.42 to 2.44 Å and 6 Ca at 3.13 to 3.39 Å", "Si1": "3 Ga at 2.41 Å and 6 Ca at 3.24 Å", "Si2 and Si3": "3 Al at 2.42 to 2.44 Å and 6 Ca at 3.16 to 3.36 Å"}, "shortest_distances_of_other_pairs_Å": {"Al–Al": 3.98}, "lowest_mixture_of_other_formulas": [{"formula": "CaAlSi", "space_group": "P-6m2", "share_of_atoms": 0.6, "formation_energy_eV_per_atom": -0.445, "structure_is_from": "the Materials Project"}, {"formula": "Ca3Ga2Si2", "space_group": "Immm", "share_of_atoms": 0.233, "formation_energy_eV_per_atom": -0.607, "structure_is_by_analogy": true}, {"formula": "CaAl2Si2", "space_group": "P-3m1", "share_of_atoms": 0.167, "formation_energy_eV_per_atom": -0.356, "structure_is_from": "the Materials Project"}], "energy_above_that_mixture_meV_per_atom": 10}, "structure": {"cell": {"a": 4.176, "c": 21.936}, "sites": [["Ca", "1a", 0, 0, 0], ["Ca", "2g", 0, 0, 0.1995], ["Ca", "2g", 0, 0, 0.4016], ["Ga", "1d", "1/3", "2/3", 0.5], ["Al", "2h", "1/3", "2/3", 0.3051], ["Al", "2i", "2/3", "1/3", 0.0907], ["Si", "1f", "2/3", "1/3", 0.5], ["Si", "2h", "1/3", "2/3", 0.1064], ["Si", "2i", "2/3", "1/3", 0.2963]], "relaxed_in": "r²SCAN", "before_relaxation": {"source": "a calculated one, made by putting other elements into a structure from the Materials Project or the Crystallography Open Database and relaxing it with the learned potential PET-OMat", "space_group": "P-6m2", "cell": {"a": 4.191, "c": 21.952}, "sites": [["Ca", "1a", 0, 0, 0], ["Ca", "2g", 0, 0, 0.1997], ["Ca", "2g", 0, 0, 0.4021], ["Ga", "1d", "1/3", "2/3", 0.5], ["Al", "2h", "1/3", "2/3", 0.3086], ["Al", "2i", "2/3", "1/3", 0.0879], ["Si", "1f", "2/3", "1/3", 0.5], ["Si", "2h", "1/3", "2/3", 0.1079], ["Si", "2i", "2/3", "1/3", 0.2938]]}}, "notes_on_the_results": {"notes": ["The formation energy is relative to fcc Ca, α-Ga, fcc Al and diamond Si.", "No moments survive from a start with parallel spins."]}, "run_times": {"relaxation_and_ground_state": ["The learned potential PET-MAD, first guess at the structure, which DFT may not use (15 atoms): 11 s on 4 vCPUs (AMD EPYC).", "r²SCAN single point, 4 runs (15 atoms): from 16 s (162 k-points, light settings) to 41 s (162 k-points, spin-polarised, light settings) on 4 vCPUs (AMD EPYC), summing to 1.9 min.", "r²SCAN relaxation, 2 runs (15 atoms, 5 steps): 14 s (162 k-points) and 23 s (432 k-points) on 16 vCPUs (AMD EPYC).", "r²SCAN single point with band energies (15 atoms, 200 k-points, bands at 78 k-points): 20 s on 16 vCPUs (AMD EPYC).", "Together these used 24 vCPU-minutes."]}}